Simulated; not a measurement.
{"material": "amorphous SiO₂/largely crystalline HfO₂ with an oxide layer of 75% Li and 25% Ba", "family": "dipole layers between amorphous silica and largely crystalline hafnia", "design": {"dopant": "Li", "codopant": "Ba", "share": 25}, "added_cations_1e14_per_cm2": {"Ba": 1.81, "Li": 5.44}, "method": "Learned potentials made this structure. NEP89 quenched the two films, and PET-MAD relaxed them, and then, with every mass set to 25 u, melted the middle of the stack at 5000 K, held it at 3200 K for 4.5 ps, cooled it to 1400 K in 9 ps and then to 100 K, and relaxed it. r²SCAN at 500 eV (PAW, Γ point, dipole correction) then relaxed it for up to 12 steps, towards 0.12 eV/Å. Atoms tagged 0 stayed where the potentials put them, and those tagged 2 moved as one body. The undoped stacks' and crystalline oxides' values were calculated beforehand in the DFT code, with the same PAW files. A threshold shift is the vacuum step of a blank, which is the same stack with a layer of HfO₂, less this stack's.", "check_against_measurements": "This method missed its check: for six elements, differences between mean shifts were 0.32 V off, where 0.25 was allowed and predicting no change gives 0.44. That supports a large change's direction, and not its size. The other quantities are unchecked. No measured shift was compared for Ba. No measured shift was compared for Li.", "limits": "There is no silicon channel, gate metal or fixed charge, and the layer was put at the interface by hand. The potentials have no explicit long-range electrostatics. PET-MAD's energies favour large dipoles more than r²SCAN's do, so it probably exaggerates differences between layers. The slab's free faces can set its gap. The melt's height is fixed by an assumed volume for each oxide, which the added thickness mostly repeats.", "note": "This is one small glass. Its step scatters from glass to glass by 0.6 to 1.2 V, depending on the layer, so only the mean of many is a prediction. A state's shares are as the DFT code divides it among the atoms, and another division would give other shares.", "zero_of_the_shifts": "The blank only adds HfO₂ to HfO₂, which should shift nothing, yet its vacuum step lies 0.26 ± 0.05 V from that of the stack with no layer, for an unknown cause. So the zero of these shifts is unsure by about that much, and those from the blank were mostly more negative than the measured ones.", "threshold_shift_of_all_cells_V": {"mean": -1.077, "standard_error": 0.077, "cells": 126, "mean_from_the_stack_with_no_layer": -0.805}, "r2SCAN": {"vacuum_step_hafnia_less_silica_eV": 0.363, "slab_gap_eV": 3.87, "highest_filled_state_shares": {"O": 0.96, "Si": 0.0, "Hf": 0.04, "Li": 0.0, "Ba": 0.0}, "lowest_empty_state_shares": {"O": 0.65, "Si": 0.32, "Hf": 0.0, "Li": 0.02, "Ba": 0.0}, "threshold_shift_V": -1.912, "largest_force_left_eV_per_angstrom": 0.071, "dopants": {"Ba": {"effective_coordination_number": 6.32, "oxygen_bond_angstrom": 2.759, "share_of_its_oxygens_on_Si": 0.57, "share_of_its_oxygens_on_Hf": 0.57}, "Li": {"effective_coordination_number": 3.12, "oxygen_bond_angstrom": 1.937, "share_of_its_oxygens_on_Si": 0.68, "share_of_its_oxygens_on_Hf": 0.58}}, "Si_O_Si_bridges": 42, "oxygens_on_one_Si": 12, "O_O_bonds": 0}, "structure_from_the_learned_potentials": {"cell_angstrom": [10.5, 10.5, 28.0], "elements": "O O Si O O O O O O O Si O O O Si Si O O Si Si O O Si Si O O Si O Si Si O Si Si Si Si Si O Si Si O Si O Si O O O O O Si O O O O O O Si O O O O O O O Si O O Si O O O O O Hf O O Hf O O O O O Hf Hf Hf O Hf O O O O Hf O O O Hf O O Hf Hf O O O O O O O Hf O O O Hf Hf Hf O O O O O O O O Hf O O O Hf Hf Hf O Hf O Hf O O Hf O O O O Hf Hf Hf O O Li Li O Li Ba Li O Li Ba Li O O O", "tags": "0101110100101101000010010111110001110000000001010000111101111101111110002112122122111122222122111122112112122111211221212211211212222112112212211111111111111", "positions_angstrom": [[8.918, 8.432, 8.358], [3.346, 0.382, 12.023], [9.775, 1.052, 7.124], [8.04, 10.163, 10.172], [3.209, 8.72, 14.51], [5.82, 0.645, 11.16], [4.837, 8.443, 7.956], [1.75, 8.838, 12.215], [6.283, 1.078, 8.572], [0.777, 1.049, 6.537], [5.658, 7.535, 11.101], [5.702, 6.305, 5.527], [0.864, 0.291, 10.901], [4.662, 6.821, 9.953], [7.134, 6.383, 6.4], [2.269, 10.004, 11.205], [3.78, 4.45, 5.272], [2.109, 9.531, 5.412], [1.842, 8.138, 6.253], [5.511, 2.351, 7.926], [7.291, 8.529, 17.65], [2.535, 3.349, 7.226], [4.111, 5.93, 5.923], [8.799, 3.417, 10.412], [6.579, 3.515, 7.703], [9.36, 7.97, 11.051], [0.482, 1.482, 9.859], [4.155, 4.644, 11.89], [1.175, 0.65, 15.667], [8.414, 8.566, 9.924], [4.159, 5.885, 7.547], [8.142, 3.76, 7.425], [2.794, 3.078, 8.795], [1.091, 3.163, 13.817], [2.562, 4.567, 11.542], [1.767, 8.729, 13.911], [8.94, 2.442, 6.824], [2.239, 0.499, 6.11], [9.228, 8.556, 6.767], [8.087, 7.658, 5.998], [5.133, 6.892, 8.39], [8.111, 5.044, 6.4], [3.501, 2.99, 5.961], [4.367, 2.756, 8.995], [4.866, 2.257, 6.452], [10.28, 2.728, 10.569], [2.849, 6.98, 5.604], [1.819, 5.965, 11.555], [3.508, 9.333, 8.285], [3.264, 0.193, 7.391], [6.653, 6.576, 7.942], [2.259, 8.384, 7.822], [6.919, 7.905, 10.173], [1.99, 3.338, 12.458], [5.44, 2.879, 15.845], [4.888, 10.399, 12.24], [0.204, 7.961, 6.31], [2.488, 4.258, 9.866], [7.736, 2.19, 10.497], [4.481, 5.833, 14.281], [5.008, 8.798, 11.864], [1.623, 1.982, 14.819], [8.663, 4.085, 8.936], [6.957, 0.866, 10.051], [3.106, 9.54, 9.854], [8.536, 4.402, 11.612], [5.197, 5.228, 13.008], [1.894, 1.819, 9.198], [8.966, 5.917, 13.657], [9.102, 10.183, 6.515], [2.8, 1.732, 5.179], [9.939, 0.973, 8.744], [10.371, 8.03, 22.394], [10.077, 2.815, 13.424], [0.868, 10.051, 14.454], [6.87, 2.782, 22.397], [4.914, 2.887, 18.609], [1.623, 4.075, 22.768], [3.37, 1.307, 21.007], [3.67, 5.345, 17.033], [10.369, 9.281, 20.811], [3.371, 2.781, 22.395], [8.436, 9.961, 17.07], [8.28, 3.88, 13.688], [1.559, 5.81, 19.219], [6.28, 1.152, 15.315], [8.621, 1.636, 22.821], [3.37, 6.558, 21.009], [6.872, 6.557, 21.008], [8.619, 9.325, 22.769], [8.621, 5.445, 21.296], [8.627, 0.688, 19.133], [10.372, 6.559, 21.005], [1.62, 1.634, 22.819], [3.735, 9.843, 17.984], [8.991, 4.362, 15.651], [4.919, 10.236, 16.443], [0.245, 7.425, 18.666], [3.371, 8.031, 22.396], [5.12, 1.635, 22.82], [1.748, 0.671, 19.173], [7.155, 1.051, 17.155], [10.37, 1.308, 21.008], [5.278, 0.191, 13.755], [6.369, 4.222, 13.38], [5.121, 6.885, 22.821], [5.411, 4.258, 17.249], [6.87, 9.28, 20.812], [10.37, 4.032, 20.814], [6.751, 5.872, 17.082], [6.579, 1.827, 18.884], [8.945, 4.598, 17.628], [6.872, 8.03, 22.396], [2.125, 8.145, 18.219], [10.01, 9.073, 17.958], [5.116, 4.076, 22.769], [8.617, 4.077, 22.771], [4.726, 8.03, 18.231], [6.871, 1.308, 21.009], [7.651, 1.987, 14.149], [8.623, 6.884, 22.821], [5.12, 0.194, 21.296], [7.809, 9.909, 15.192], [7.331, 3.54, 18.081], [3.37, 4.031, 20.811], [3.347, 6.51, 18.594], [6.716, 7.008, 18.704], [1.619, 0.195, 21.293], [10.255, 6.32, 17.025], [5.12, 5.445, 21.296], [5.12, 9.325, 22.769], [8.619, 0.196, 21.296], [6.87, 4.03, 20.813], [5.167, 5.653, 19.21], [10.486, 1.345, 18.607], [1.619, 9.325, 22.767], [1.264, 4.576, 14.643], [8.626, 6.11, 19.118], [3.371, 9.279, 20.812], [10.371, 2.781, 22.397], [10.349, 5.937, 15.009], [1.62, 5.445, 21.296], [1.619, 6.885, 22.821], [10.318, 0.846, 16.581], [3.334, 2.524, 19.478], [3.066, 5.217, 15.222], [5.096, 0.336, 19.176], [0.515, 7.244, 11.896], [9.106, 0.211, 13.058], [2.57, 6.396, 9.892], [2.405, 0.183, 16.554], [8.417, 6.319, 11.895], [5.667, 7.932, 15.247], [3.683, 10.399, 15.082], [0.778, 7.488, 14.17], [6.062, 6.467, 12.218], [10.25, 3.222, 18.18]]}, "structure_after_r2SCAN": {"cell_angstrom": [10.5, 10.5, 28.0], "elements": "O O Si O O O O O O O Si O O O Si Si O O Si Si O O Si Si O O Si O Si Si O Si Si Si Si Si O Si Si O Si O Si O O O O O Si O O O O O O Si O O O O O O O Si O O Si O O O O O Hf O O Hf O O O O O Hf Hf Hf O Hf O O O O Hf O O O Hf O O Hf Hf O O O O O O O Hf O O O Hf Hf Hf O O O O O O O O Hf O O O Hf Hf Hf O Hf O Hf O O Hf O O O O Hf Hf Hf O O Li Li O Li Ba Li O Li Ba Li O O O", "tags": "0101110100101101000010010111110001110000000001010000111101111101111110002112122122111122222122111122112112122111211221212211211212222112112212211111111111111", "positions_angstrom": [[8.918, 8.432, 8.358], [3.353, 0.388, 11.999], [9.775, 1.052, 7.124], [8.053, 10.174, 10.161], [3.309, 8.692, 14.39], [5.8, 0.65, 11.106], [4.837, 8.443, 7.956], [1.792, 8.8, 12.137], [6.283, 1.078, 8.572], [0.777, 1.049, 6.537], [5.671, 7.54, 11.072], [5.702, 6.305, 5.527], [0.874, 0.287, 10.884], [4.664, 6.821, 9.945], [7.134, 6.383, 6.4], [2.284, 10.005, 11.183], [3.78, 4.45, 5.272], [2.109, 9.531, 5.412], [1.842, 8.138, 6.253], [5.511, 2.351, 7.926], [7.438, 8.528, 17.523], [2.535, 3.349, 7.226], [4.111, 5.93, 5.923], [8.814, 3.417, 10.405], [6.579, 3.515, 7.703], [9.364, 7.973, 11.033], [0.49, 1.482, 9.852], [4.22, 4.638, 11.799], [1.304, 0.653, 15.544], [8.418, 8.577, 9.918], [4.159, 5.885, 7.547], [8.142, 3.76, 7.425], [2.794, 3.078, 8.795], [1.165, 3.165, 13.726], [2.62, 4.581, 11.493], [1.854, 8.708, 13.829], [8.94, 2.442, 6.824], [2.239, 0.499, 6.11], [9.228, 8.556, 6.767], [8.087, 7.658, 5.998], [5.133, 6.892, 8.39], [8.111, 5.044, 6.4], [3.501, 2.99, 5.961], [4.367, 2.756, 8.995], [4.866, 2.257, 6.452], [10.296, 2.737, 10.543], [2.849, 6.98, 5.604], [1.865, 5.973, 11.523], [3.508, 9.333, 8.285], [3.264, 0.193, 7.391], [6.653, 6.576, 7.942], [2.259, 8.384, 7.822], [6.917, 7.931, 10.133], [2.049, 3.324, 12.355], [5.546, 2.889, 15.72], [4.896, 10.397, 12.201], [0.204, 7.961, 6.31], [2.49, 4.293, 9.811], [7.748, 2.195, 10.494], [4.517, 5.831, 14.185], [5.019, 8.802, 11.82], [1.739, 1.986, 14.697], [8.663, 4.085, 8.936], [6.969, 0.875, 10.046], [3.116, 9.558, 9.836], [8.576, 4.425, 11.584], [5.252, 5.214, 12.936], [1.903, 1.817, 9.19], [9.005, 5.949, 13.61], [9.102, 10.183, 6.515], [2.8, 1.732, 5.179], [9.939, 0.973, 8.744], [10.526, 8.037, 22.234], [10.147, 2.822, 13.348], [0.984, 10.049, 14.343], [7.025, 2.789, 22.236], [5.067, 2.889, 18.484], [1.778, 4.083, 22.608], [3.526, 1.314, 20.847], [3.802, 5.344, 16.918], [10.524, 9.289, 20.65], [3.526, 2.788, 22.234], [8.571, 9.954, 16.935], [8.344, 3.869, 13.65], [1.7, 5.82, 19.061], [6.358, 1.157, 15.226], [8.776, 1.644, 22.661], [3.526, 6.565, 20.849], [7.027, 6.564, 20.848], [8.774, 9.332, 22.608], [8.776, 5.452, 21.136], [8.779, 0.671, 18.976], [10.527, 6.567, 20.845], [1.775, 1.642, 22.659], [3.863, 9.841, 17.88], [9.105, 4.332, 15.554], [5.044, 10.228, 16.335], [0.389, 7.435, 18.546], [3.526, 8.038, 22.236], [5.275, 1.642, 22.66], [1.917, 0.664, 19.012], [7.296, 1.058, 17.011], [10.525, 1.315, 20.848], [5.329, 0.184, 13.694], [6.432, 4.224, 13.313], [5.276, 6.892, 22.66], [5.545, 4.266, 17.131], [7.025, 9.288, 20.652], [10.525, 4.039, 20.654], [6.866, 5.896, 16.924], [6.73, 1.83, 18.745], [9.108, 4.573, 17.53], [7.027, 8.037, 22.235], [2.267, 8.156, 18.104], [10.173, 9.064, 17.78], [5.272, 4.083, 22.609], [8.772, 4.084, 22.61], [4.876, 8.034, 18.095], [7.026, 1.315, 20.849], [7.708, 1.963, 14.0], [8.778, 6.892, 22.661], [5.276, 0.202, 21.136], [7.924, 9.873, 15.065], [7.472, 3.543, 17.924], [3.525, 4.038, 20.651], [3.495, 6.521, 18.469], [6.859, 7.003, 18.561], [1.774, 0.202, 21.133], [10.371, 6.311, 16.91], [5.275, 5.452, 21.136], [5.275, 9.332, 22.609], [8.774, 0.203, 21.136], [7.025, 4.037, 20.653], [5.318, 5.651, 19.058], [10.642, 1.322, 18.471], [1.774, 9.333, 22.607], [1.344, 4.58, 14.536], [8.766, 6.086, 18.983], [3.526, 9.287, 20.651], [10.526, 2.788, 22.236], [10.426, 5.934, 14.918], [1.775, 5.453, 21.136], [1.774, 6.892, 22.661], [10.443, 0.859, 16.438], [3.466, 2.522, 19.318], [3.14, 5.195, 15.16], [5.249, 0.341, 19.024], [0.518, 7.213, 11.91], [9.198, 0.198, 13.0], [2.521, 6.388, 9.829], [2.534, 0.185, 16.425], [8.408, 6.324, 11.882], [5.789, 7.903, 15.195], [3.8, 10.352, 14.989], [0.852, 7.482, 14.092], [6.118, 6.466, 12.161], [10.401, 3.197, 18.052]]}, "run_times": ["melt and quench of 2 cells with the learned potential PET-MAD, 64 runs (157 atoms): 1,957 to 4,808 s each on 4 vCPUs (AMD EPYC, Intel Xeon).", "r²SCAN relaxation, 126 runs (157 atoms): 85 to 944 s each on 16 vCPUs (AMD EPYC, Intel Xeon).", "HSE06 single point, 4 runs (157 atoms): 383 to 562 s each on 16 vCPUs (AMD EPYC)."]}